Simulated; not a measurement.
{"formula": "Rb2Li3F5", "space_group": "Ibam", "property": "band gap", "method": {"name": "HSE06, without phonons or spin–orbit coupling, but for the values that name the coupling", "program": "dft"}, "values": {"band_gap_eV": 7.58, "gap_type": "direct", "valence_top_at": "Γ", "conduction_bottom_at": "Γ", "least_direct_gap_eV": 7.58, "band_gap_with_spin_orbit_eV": 7.58}, "structure": {"cell": {"a": 7.915, "b": 15.273, "c": 5.505}, "sites": [["Rb", "8j", 0.1726, 0.3229, 0], ["Li", "4a", 0, 0, 0.25], ["Li", "8j", 0.1537, 0.5399, 0], ["F", "4b", 0.5, 0, 0.25], ["F", "8j", 0.1557, 0.9709, 0], ["F", "8j", 0.1712, 0.6604, 0]], "relaxed_in": "r²SCAN", "starting_structure": "a calculated one from the Alexandria database"}, "ground_state": {"method": "r²SCAN", "program": "dft", "energy_above_hull_meV_per_atom": 64, "band_gap_eV": 6.33, "magnetic_order": "none"}, "notes_on_the_results": {"notes": ["Spin–orbit coupling doesn't change the gap in r²SCAN on this structure, and so is taken not to change HSE06's."], "on_the_method": {"known_error": "In our tests on 19 halides to which it gave over 6 eV, HSE06 was 2 eV narrower than the measured gap on average."}}, "run_times": {"this_property": ["HSE06 single point with band energies (20 atoms, 16 k-points, bands at 3 k-points): 18 s on 16 vCPUs (Intel Xeon).", "r²SCAN+SOC single point with band energies (20 atoms, 32 k-points, with a search for the band edges over many further k-points): 24 s on 16 vCPUs (Intel Xeon).", "Together these used 11 vCPU-minutes.", "Of these, the runs added for a study of the band edges with spin–orbit coupling (methods run: r²SCAN+SOC) used 6.4 vCPU-minutes.", "A calculation may also rest on runs that weren't added for it."]}}